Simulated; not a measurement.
{"fragment": "Al(dmap)I", "formula": "AlC5H12NOI", "abbreviations": {"dmap": "1-dimethylamino-2-propoxide, C5H12NO"}, "face": "η₂-CuAl(001)", "about": "Part of a network of reactions for the thermal atomic layer deposition of CuAl on itself. The slab was cut from the crystal at rev-vdW-DF2's lattice (a = 12.064, b = 4.085, c = 6.914 Å), and is 11.3 Å thick, with its lowest 70% of atoms held and Al and Cu outermost. That cell is monoclinic, with β = 124.9°. In rev-vdW-DF2 it had the lowest surface energy of 43 endings of 6 low-index faces that aren't polar, each in its smallest cell, at chemical potentials midway between those of the film's equilibria with its two neighbouring solids. In rev-vdW-DF2's tests of this slab with Cl, CO and an adatom, a finer k-mesh than the energies' moved an energy of adsorption by up to 0.02 eV (1.6%), a wider cell (where the site was the same) by 0.01 eV (1.1%), and more held layers by 0.05 eV (3.6%), where the percentages are of those energies' mean size. The film is taken to be this form of the crystal, though it may grow in another, or be amorphous.", "method": "Plane-wave PAW DFT. rev-vdW-DF2 made the structures and vibrations, from starts that learned potentials proposed, and r²SCAN+rVV10, optB88-vdW and RPBE are single points on those structures. optB88-vdW is close kin to rev-vdW-DF2, so their agreement shows little, and RPBE has no dispersion, so it binds large fragments too weakly. A star marks what is adsorbed. Each fragment is alone in its cell on a clean face, where a film that grows is crowded and rough. Energies are electronic, with no zero-point energy unless they say so. The slab is Al60Cu55, with its lowest 80 atoms held, in a cell of 1.23 nm² by 30 Å, with a dipole correction. Its k-mesh is 2×2 shifted for structures and 3×3 shifted for energies, which are extrapolated from a Gaussian smearing of 0.2 eV. Each energy had a search for lower electronic states. rev-vdW-DF2's also tested for a magnet, and the other methods have spin only where it found one. Free molecules and solids were relaxed in rev-vdW-DF2 too, in cells and meshes of their own, and each method has one cutoff for them and the slab. Atoms count as bonded within 1.22 times the sum of their covalent radii plus 0.1 Å, and hollows of different stacking aren't told apart. Wavenumbers are with the slab held still, so by the reduced mass the stretch of a bond to one of its atoms is too low, by up to about half where that atom is much the lighter.", "search": "The learned potential PET-MAD relaxed 112 starts, which were made by docking it at random sites. It then tried 96 changes to the lowest. Another learned potential relaxed 144 more starts. DFT relaxed 5 of the proposed structures.", "known_errors": ["Against 9 binding energies of H, O and small molecules on Ru, Rh and Ir, derived from measurements, the mean absolute error was 0.33 eV (29% of the mean size) in rev-vdW-DF2, 0.49 (43%) in r²SCAN+rVV10, 0.33 (29%) in optB88-vdW and 0.29 (25%) in RPBE. In rev-vdW-DF2, all of them were too strong. RPBE's error is mostly that of NH₃ and two alkanes, which it binds too weakly or not at all. In rev-vdW-DF2, 7 differences between them of over 0.2 eV (0.61 on average) were 25% off, and 100% had the right sign. So rev-vdW-DF2 missed our pass mark (0.2 eV and 25%, with differences under 50% off and 85% right in sign). Trends between faces are barely tested. No measured case had a halogen, a precursor or a large ligand, or was on Mo or a compound.", "In all 26 whole reactions that were checked against tabulated enthalpies (of metal halides, carbonyls and RuO₄), all four methods put the way from the gaseous precursor to the film too far uphill, by a mean 1.6 to 1.9 eV a molecule (47% to 57% of the mean size). Their spread doesn't show this error, and how it's shared among the steps is unknown.", "A random 75 early fragments were searched again, about three times as hard and from another seed. In rev-vdW-DF2 that found a state over 0.1 eV lower (3% of a mean formation energy) in 6 of them, by at most 0.8 eV. The larger ones among them had had about 50 to 65 starts on PET-MAD, where later ones have 112."], "first_starts_that_became_something_else_on_PET-MAD": {"Al(dmap)* + I*": 7}, "formation_energy_eV": {"reaction": "Al(solid) + 5 CH4(g) + H2O(g) + NH3(g) + HI(g) → Al(dmap)I* + 7 H2(g)", "rev-vdW-DF2": 0.07, "r²SCAN+rVV10": 0.44, "optB88-vdW": -0.36, "RPBE": 2.85, "range": "3.21 eV, 345% of their mean size (0.80 eV without RPBE)", "signs": "differ"}, "in_rev-vdW-DF2": {"bonded": "Al to 2 Al; O to 1 Al; I to 1 Al", "bonds_to_the_slab_Å": {"Al1–Al(s)": [2.49, 3.1], "O8–Al(s)": [1.93], "I21–Al(s)": [3.04]}, "own_bonds_Å": {"C2–C6": 1.52, "Al1–O8": 1.85, "C6–O8": 1.45, "C6–C9": 1.53, "Al1–N12": 2.09, "C9–N12": 1.49, "N12–C13": 1.48, "N12–C17": 1.49, "Al1–I21": 2.67}, "bader_charge_e": -0.7, "bader_charges_e": {"Al1": 1.05, "C2": 0.01, "C6": 0.47, "O8": -1.44, "C9": 0.29, "N12": -1.12, "C13": 0.3, "C17": 0.27, "I21": -0.76}, "work_function_eV": {"clean": 4.09, "with_it": 2.69}, "largest_move_of_a_slab_atom_Å": 0.33, "poses_and_their_eV_above_it_on_the_structures_mesh": [["Al to 2 Al; O to 1 Al; I to 1 Al", 0.0], ["Al to 2 Al; O to 1 Al; I to 1 Al", 0.06], ["Al to 2 Al and 1 Cu; O to 1 Al", 0.12], ["Al to 2 Al and 1 Cu; O to 1 Al; I to 1 Al", 0.12], ["Al to 2 Al and 1 Cu; O to 1 Al; I to 1 Al", 0.19]], "structure_Å": "Al1 0.00 0.00 2.06; C2 -1.13 3.67 3.38; H3 -1.39 4.33 2.53; H4 -1.71 4.00 4.26; H5 -0.06 3.78 3.59; C6 -1.47 2.22 3.05; H7 -2.53 2.15 2.75; O8 -0.67 1.72 1.95; C9 -1.17 1.32 4.25; H10 -0.18 1.58 4.65; H11 -1.93 1.46 5.04; N12 -1.11 -0.10 3.83; C13 -0.53 -0.95 4.90; H14 0.46 -0.56 5.17; H15 -1.19 -0.95 5.79; H16 -0.42 -1.97 4.53; C17 -2.47 -0.62 3.50; H18 -2.91 -0.04 2.67; H19 -3.12 -0.55 4.39; H20 -2.39 -1.66 3.17; I21 2.50 0.07 2.99; Al(s) -0.63 2.34 0.12; Al(s) -0.47 -1.47 0.11; Al(s) 2.90 0.28 -0.03"}, "run_times": ["a search for a fragment's poses with the learned potential PET-MAD (136 atoms): 1,242 s on 16 vCPUs (AMD EPYC).", "relaxations with a learned potential, and not DFT (136 atoms): 16 s on one shared H100.", "rev-vdW-DF2 relaxation of a slab, 6 runs (115 to 136 atoms): 109 to 790 s each on 16 vCPUs (AMD EPYC, Intel Xeon).", "rev-vdW-DF2 single point on a slab, with a search for lower electronic states, 3 runs (115 to 136 atoms): 36 to 1,468 s each on 16 vCPUs (AMD EPYC, Intel Xeon).", "r²SCAN+rVV10 single point on a slab, with a search for lower electronic states, 2 runs (115 to 136 atoms): 228 to 417 s each on 16 vCPUs (AMD EPYC).", "optB88-vdW single point on a slab, with a search for lower electronic states, 2 runs (115 to 136 atoms): 110 to 135 s each on 16 vCPUs (Intel Xeon).", "RPBE single point on a slab, with a search for lower electronic states, 2 runs (115 to 136 atoms): 70 to 85 s each on 16 vCPUs (AMD EPYC).", "rev-vdW-DF2 force constants of an adsorbate by finite differences in the DFT code, 4 runs (136 atoms): 761 to 1,510 s each on 16 vCPUs (AMD EPYC, Intel Xeon)."]}